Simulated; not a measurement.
{"formula": "CeSi3N5", "space_group": "P2_12_12_1", "property": "band gap", "method": {"name": "HSE06, without phonons or spin–orbit coupling", "program": "dft", "known_error": "We have no test on such magnets, and in our tests on 44 magnetic insulators of 3d metals HSE06 missed the measured gap by 0.7 eV on average."}, "notes": ["HSE06's band edges were sought on its k-mesh, at points where the ground state's bands lie at or near their edges, and where its own levels pointed to a narrower gap. So a place that symmetry doesn't fix is usually taken from those bands, and is only rough.", "Coordinates of k are in the reciprocal axes of the conventional cell.", "The remaining notes are on the crystal's structure and ground state.", "r²SCAN leaves the 4f electron of trivalent Ce at the Fermi level, which can make an insulator a metal. A partly filled 4f shell has several states in r²SCAN, and a calculation can end in one that is up to 0.1 eV per atom above the lowest.", "r²SCAN can choose the wrong magnetic order, or give one to a crystal that really has none."], "caution": "The crystal's structure or ground state is in some doubt; see the notes after the results.", "values": {"band_gap_eV": 4.28, "gap_type": "direct", "valence_top_at": "near k = (0.3, 0, 0)", "conduction_bottom_at": "near k = (0.3, 0, 0)", "least_direct_gap_eV": 4.28}, "structure": {"cell": {"a": 4.794, "b": 7.836, "c": 11.252}, "sites": [["Ce", "4a", 0.0005, 0.059, 0.1698], ["Si", "4a", 0.0128, 0.1621, 0.8395], ["Si", "4a", 0.018, 0.2933, 0.5832], ["Si", "4a", 0.0213, 0.4674, 0.0412], ["N", "4a", 0.044, 0.342, 0.921], ["N", "4a", 0.1644, 0.2065, 0.7057], ["N", "4a", 0.1699, 0.3902, 0.1678], ["N", "4a", 0.1825, 0.9819, 0.9073], ["N", "4a", 0.2009, 0.6504, 0.9905]], "relaxed_in": "r²SCAN", "starting_structure": "a calculated one from the Materials Project"}, "ground_state": {"method": "r²SCAN", "program": "dft", "energy_above_hull_meV_per_atom": 0, "band_gap_eV": 1.0, "magnetic_order": "ferromagnetic", "kind_of_order_is_decided_in_this_method": false}, "notes_on_the_results": {"notes": ["Both edges belong to the majority spin.", "The valence bands are as high at Γ, to within 0.01 eV.", "The remaining notes are on the crystal's structure and ground state.", "The magnetic order is undecided, since the lowest states are too close to rank with confidence."]}, "run_times": {"this_property": ["HSE06 single point with band energies (36 atoms, 30 k-points, bands at 7 k-points, spin-polarised): 26 min on 16 vCPUs (AMD EPYC)."]}}